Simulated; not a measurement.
{"formula": "BaYb2Se4", "space_group": "Pnma", "property": "magnetic ground state among collinear orders", "method": {"name": "r²SCAN+rVV10", "program": "dft", "known_error": "On compounds of Ce, Yb and the actinides in our tests, it told rightly whether a magnet has a net moment or is an antiferromagnet in 29 of 41, and gave moments to 30 of 43 that have no magnetic order. Its competing phases and elements may have used any of our builds. Put on one zero, their energies agreed within 0.13 meV per atom in nine of ten, but about one magnetic run in fifty ended in another state."}, "notes": ["The moments are spins alone, and a site's is that within a sphere whose radius is about 0.4 of its atom's shortest bond.", "A label such as Yb1 counts that element's sites, in the structure's order.", "The values with spin–orbit coupling rest on a further run, with no atom moved and the spins started along c. All the others leave it out.", "r²SCAN binds trivalent Yb too weakly, by about 0.6 eV for each Yb atom beyond its usual error, and divalent YbCl₂ by 0.4, in our tests against measurement. It also puts Yb's filled 4f levels too high, which narrows the gap of a compound of divalent Yb or closes it.", "r²SCAN+rVV10 can give a metal moments that are too large, or that the real one lacks, and can choose the wrong order."], "caution": "Some of these results are doubtful; see the notes after them.", "values": {"magnetic_order": "antiferromagnetic", "kind_of_order_is_decided_in_this_method": false, "net_moment_μB_per_formula_unit": 0.0, "site_moments_μB": {"Yb1": [0.67, -0.67], "Yb2": [0.65, -0.65]}, "with_spin_orbit": {"sizes_of_spin_moments_μB": {"Yb": 0.58}}, "without_it_on_the_same_k_points": {"sizes_of_spin_moments_μB": {"Yb": 0.66}}, "list_of_orders": [{"order": "the ground state's order (spins opposed in none of the Yb2–Yb2 pairs at 4.18 Å, half of the Yb1–Yb1 pairs at 4.18 Å, all of the Yb2–Yb2 pairs at 4.21 Å, all of the Yb1–Yb2 pairs at 4.90 Å and all at 5.18 Å)", "energy_meV_per_magnetic_atom": -2.7}, {"order": "spins opposed in all of the Yb2–Yb2 pairs at 4.18 Å, 3/4 of the Yb1–Yb1 pairs at 4.18 Å, half of the Yb2–Yb2 pairs at 4.21 Å, half of the Yb1–Yb2 pairs at 4.90 Å, half at 5.18 Å and none at 6.81 Å", "energy_meV_per_magnetic_atom": -2.4}, {"order": "spins opposed in all of the Yb2–Yb2 pairs at 4.18 Å, 3/4 of the Yb1–Yb1 pairs at 4.18 Å, half of the Yb2–Yb2 pairs at 4.21 Å, half of the Yb1–Yb2 pairs at 4.90 Å, half at 5.18 Å and all at 6.81 Å", "energy_meV_per_magnetic_atom": -2.4}, {"order": "spins opposed in none of the Yb2–Yb2 pairs at 4.18 Å, none of the Yb1–Yb1 pairs at 4.18 Å, none of the Yb2–Yb2 pairs at 4.21 Å, all of the Yb1–Yb2 pairs at 4.90 Å and all at 5.18 Å", "energy_meV_per_magnetic_atom": 0}]}, "structure": {"cell": {"a": 12.506, "b": 4.178, "c": 15.019}, "sites": [["Ba", "4c", 0.2404, 0.25, 0.165], ["Yb", "4c", 0.0815, 0.25, 0.9001], ["Yb", "4c", 0.0644, 0.25, 0.3909], ["Se", "4c", 0.0848, 0.25, 0.5768], ["Se", "4c", 0.3749, 0.25, 0.5238], ["Se", "4c", 0.2945, 0.25, 0.8354], ["Se", "4c", 0.4752, 0.25, 0.2838]], "relaxed_in": "r²SCAN+rVV10", "starting_structure": "a calculated one from the Materials Project"}, "ground_state": {"method": "r²SCAN+rVV10", "program": "dft", "energy_above_hull_meV_per_atom": 5}, "notes_on_the_results": {"notes": ["By their coarse meshes of k-points, the list's energies can be several meV off.", "The crystal's relaxation moved far from the starting structure.", "The magnetic order is undecided, since the lowest states are too close to rank with confidence. One of them has a net moment of 0.4 μB per formula unit, and the values are for another. Spins are opposed in half of the Yb1–Yb1 pairs at 4.18 Å and in all of the Yb2–Yb2 pairs at 4.21 Å. The spins form alternating (102) layers, 2.2 to 4.3 Å apart.", "This is the lowest state found from 48 collinear starts. The list's distances and energies, per Yb, are from rougher runs with fewer k-points, on the structure relaxed from parallel spins. With the full k-points, and relaxed only where that promised a gain, this state lies 3.2 meV per Yb below the state that parallel spins led to. Relaxing this order promised next to no gain, so its structure is the one to which the parallel start relaxed. Some spins of a parallel start turned over by themselves, so there is no relaxed parallel state to compare with. The list leaves out further states, from −2.3 up.", "With an open 4f shell on Yb, the crystal may really have a gap: in our tests r²SCAN left none in NaYbS₂, to which HSE06 gave 2.2 eV."]}}